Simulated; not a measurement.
{"formula": "Ti3Al0.25In0.75C", "space_group": "Pm-3m", "property": "random alloy", "of": {"alloy": "Ti3Al1-xInxC", "x": 0.75}, "method": {"name": "r²SCAN on a special quasirandom cell of 80 atoms, at 0 K and without the entropy of mixing", "program": "The DFT code, and icet 4.0 for the arrangement", "known_error": "We have no test on such alloys, and in our tests on eight alloys of two metals, the mixing energy missed the measured or fitted one by 17 meV per atom on average, and by 48 in Cu–Au."}, "notes": ["In our tests two codes' mixing energies differed by up to 1.3 meV per atom, which here would be 0.03 eV in the interaction parameter.", "Neither end member was found to have moments, and the cell was calculated without spin.", "The cell holds only 4 Al atoms, so it is a rough stand-in for a random alloy.", "The distances are means over each shared site's 12 nearest atoms.", "Our list of phases has no other structure of this formula, so none was compared."], "structure": {"cell": {"a": 4.215}, "sites": [["Ti", "3c", 0, 0.5, 0.5], [{"Al": 0.25, "In": 0.75}, "1a", 0, 0, 0], ["C", "1b", 0.5, 0.5, 0.5]], "relaxed_in": "r²SCAN", "starting_structure": "one between the relaxed Ti3AlC and Ti3InC, both begun in the structure of Ti3AlC, which is a calculated one from the Materials Project"}, "values": {"mixing_energy_meV_per_atom": -2.0, "interaction_parameter_eV_per_shared_site": -0.053, "formation_energy_eV_per_atom": -0.652, "density_g_per_cm3": 5.51, "volume_Å3_per_atom": 14.98, "volume_above_vegards_law_percent": 0.0, "mean_nearest_neighbour_distances_Å": {"Ti–Al": 2.94, "Ti–In": 3.0}}, "ground_state": {"method": "r²SCAN", "program": "dft", "energy_above_hull_meV_per_atom": 0}, "notes_on_the_results": {"notes": ["The mixing energy takes the end members on the cell's own k-points, and would be −2.0 meV per atom with them on their usual meshes. In our tests on small cells of metals, the k-points left errors of up to 4 meV per atom in the mixing energy.", "The structure is the supercell's average, in Ti3AlC's symmetry, and the atoms lie up to 0.08 Å from its sites. A learned potential took the relaxation's first steps, and DFT finished it.", "The formation energy is relative to ω-Ti (lower in r²SCAN than its usual form), tetragonal In, fcc Al and graphite."]}, "run_times": {"this_property": ["r²SCAN single point, 24 runs: from 3 s (5 atoms, 500 k-points, spin-polarised, light settings) to 22 s (10 atoms, 216 k-points, spin-polarised, light settings) on 4 vCPUs, summing to 3.0 min.", "r²SCAN single point (80 atoms, 108 k-points): 6.2 min on 16 vCPUs (AMD EPYC).", "r²SCAN relaxation, 3 runs (5 atoms, 500 k-points, 4 steps): from 6 s to 10 s (spin-polarised) on 4 vCPUs (AMD EPYC), summing to 25 s.", "r²SCAN relaxation (80 atoms, 60 k-points, 4 steps): 9.9 min on 16 vCPUs (AMD EPYC).", "r²SCAN single point with band energies, 2 runs (5 atoms, bands at 118 k-points): 6 s (686 k-points) and 7 s (9×9×9 k-mesh) on 4 vCPUs (AMD EPYC).", "The learned potential PET-MAD, first guess at the structure, which DFT may not use (5 atoms): 13 s on 4 vCPUs (AMD EPYC).", "The learned potential PET-MAD, relaxations of the shaken end members, with the choice of their supercell (80 atoms): 55 s on 4 vCPUs (AMD EPYC).", "icet and the learned potential PET-MAD, search for a special quasirandom structure, and its relaxation to start DFT from (80 atoms): 46 s on 4 vCPUs (AMD EPYC).", "Together these used 4.7 vCPU-hours.", "Its runs, timed or not, include those on its pure end members."]}}